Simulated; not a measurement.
{"fragment": "Al(CH3)3", "formula": "AlC3H9", "covered_by": "Sc*, 12 in the cell, or 10.3 a nm²", "face": "Al₃Sc(111)", "about": "Part of a network of reactions for the thermal atomic layer deposition of Al3Sc on itself. The slab was cut from the crystal at rev-vdW-DF2's lattice (a = 4.094 Å), and is 7.3 Å thick, with its lowest 50% of atoms held and Al and Sc outermost. In rev-vdW-DF2 it had the lowest surface energy of 9 endings of 5 low-index faces that aren't polar, each in its smallest cell, at chemical potentials midway between those of the film's equilibria with its two neighbouring solids. In rev-vdW-DF2's tests of this slab with Cl, CO and an adatom, a finer k-mesh than the energies' moved an energy of adsorption by up to 0.03 eV (2.3%), a wider cell (where the site was the same) by 0.04 eV (2.8%), and more held layers by 0.11 eV (7.6%), where the percentages are of those energies' mean size.", "method": "Plane-wave PAW DFT in our DFT code. rev-vdW-DF2 made the structures and vibrations, from starts that learned potentials proposed, and r²SCAN+rVV10, optB88-vdW and RPBE are single points on those structures. optB88-vdW is close kin to rev-vdW-DF2, so their agreement shows little. RPBE has no dispersion, so it binds large fragments too weakly, to the slab and to each other. A star marks what is adsorbed. Energies are electronic, with no zero-point energy unless they say so. PET-MAD ran with D3 dispersion. The slab is Al48Sc16, with its lowest 32 atoms held, in a cell of 1.16 nm² by 27.5 Å, with a dipole correction. Its k-mesh is 2×2 shifted for structures and 3×3 shifted for energies, which are extrapolated from a Gaussian smearing of 0.2 eV. Each energy had a search for lower electronic states. rev-vdW-DF2's also tested for a magnet, and the other methods have spin only where it found one. But r²SCAN+rVV10, which favours magnets, was tried with spin on this layer in any case. In a bond or a structure the slab's atoms are marked (s) and the layer's (l), and z is from the slab's highest atom under the layer alone. Atoms count as bonded within 1.22 times the sum of their covalent radii plus 0.1 Å, and hollows of different stacking aren't told apart. Wavenumbers are with the slab held still, so by the reduced mass the stretch of a bond to one of its atoms is too low, by up to about half where that atom is much the lighter. The layer is held still too, so the stretch of a heavy atom's bond to one of its light atoms can be several times too low. The layer serves as the surface. Its atoms stay near their places in the lowest arrangement found in which all touch the slab, and none of the slab's moves by over about 1.8 Å. Each energy is taken against that layer alone. Whatever the equation names is added to the whole layer. Whether such a layer would form, or last at a process's temperature, isn't tested here.", "the_layer_alone_in_rev-vdW-DF2": {"copies_by_their_bonds": {"Sc to 3 Al": 8, "Sc to 1 Sc": 4}, "contacts_of_bonding_length_between_copies": {"Sc–Sc": 36}}, "known_errors": ["Against 9 binding energies of H, O and small molecules on Ru, Rh and Ir, derived from measurements, the mean absolute error was 0.33 eV (29% of the mean size) in rev-vdW-DF2, 0.49 (43%) in r²SCAN+rVV10, 0.33 (29%) in optB88-vdW and 0.29 (25%) in RPBE. In rev-vdW-DF2, all of them were too strong. RPBE's error is mostly that of NH₃ and two alkanes, which it binds too weakly or not at all. In rev-vdW-DF2, 7 differences between them of over 0.2 eV (0.61 on average) were 25% off, and 100% had the right sign. So rev-vdW-DF2 missed our pass mark (0.2 eV and 25%, with differences under 50% off and 85% right in sign). Trends between faces are barely tested. No measured case had a halogen, a precursor or a large ligand, or was on Mo or a compound.", "In all 26 whole reactions that were checked against tabulated enthalpies (of metal halides, carbonyls and RuO₄), all four methods put the way from the gaseous precursor to the film too far uphill, by a mean 1.6 to 1.9 eV a molecule (47% to 57% of the mean size). Their spread doesn't show this error, and how it's shared among the steps is unknown.", "That check is of clean faces. Among spectators only two values were checked, water's binding among O on Ru and CO's barrier to burning among O on Rh (with 0.44 of a layer, against the measured 0.5), and the mean absolute error was 0.18 eV (20% of the mean size) in rev-vdW-DF2, 0.33 (37%) in r²SCAN+rVV10, 0.18 (21%) in optB88-vdW and 0.27 (30%) in RPBE. These are too few for a pass.", "A lower arrangement may exist. A fragment that is no step's reactant has seldom had such a start.", "Of 161 random states and tops on covered faces, a search twice as long from another seed found one lower by over 0.1 eV for 29 (18%), by 1.12 eV at most, and only a higher one for 25. It found one for 1 of the 2 that had none.", "In 14 random cases with no spin in the narrower cells, VASP's r²SCAN+rVV10 gave the saddles' heights over their two ends within 0.008 eV of this program's on average (1.0% of their mean size), and 0.04 eV at worst."], "search": "The learned potential PET-MAD relaxed 112 starts, and then 64 changes to the lowest. The starts brought the free molecule down onto the layer, and as that could bond its centre to the surface, 48 more were docked. Another learned potential relaxed the lowest again, with more starts. DFT relaxed 2 of the proposed structures.", "reaction": "Al(CH3)3(g) → Al(CH3)3*", "its_energy_eV": {"covered": {"rev-vdW-DF2": -2.58, "r²SCAN+rVV10": -2.85, "optB88-vdW": -2.6, "RPBE": -1.83, "range": "1.02 eV, 41% of their mean size (0.27 eV without RPBE)", "signs": "agree"}, "clean": {"rev-vdW-DF2": -1.07, "r²SCAN+rVV10": -1.15, "optB88-vdW": -1.11, "RPBE": -0.2}}, "rise_from_the_clean_face_eV": {"rev-vdW-DF2": -1.5, "r²SCAN+rVV10": -1.69, "optB88-vdW": -1.49, "RPBE": -1.63, "range": "0.20 eV, 13% of their mean size (0.20 eV without RPBE)", "signs": "agree"}, "in_rev-vdW-DF2": {"bonded": "Al to 4 Sc; C to 1 Sc (×3)", "bonded_on_the_clean_face": "Al to 2 Al and 1 Sc; C to 1 Sc; H to 1 Sc", "bonds_to_the_slab_Å": {"Al1–Sc(l)": [2.76, 2.9, 2.9, 2.9], "C2–Sc(l)": [2.31], "C6–Sc(l)": [2.31], "C10–Sc(l)": [2.31]}, "own_bonds_Å": {"Al1–C2": 2.15, "Al1–C6": 2.15, "Al1–C10": 2.15}, "bader_charge_e": -1.66, "bader_charges_e": {"Al1": 0.69, "C2": -0.74, "C6": -0.73, "C10": -0.74}, "work_function_eV": {"the_layer_alone": 3.72, "with_it": 3.21}, "wavenumbers_cm-1": "97 113 123 174 176 213 261 262 299 334 353 355 403 426 427 498 499 564 598 617 618 1151 1152 1164 1396 1396 1411 1412 1422 1423 2763 2763 2767 2825 2829 2830 2991 2992 2997", "structure_Å": "Al1 0.00 0.00 4.72; C2 -1.65 -0.95 5.72; H3 -1.75 -2.06 5.68; H4 -2.67 -0.50 5.66; H5 -1.33 -0.75 6.76; C6 1.65 -0.95 5.73; H7 1.32 -0.75 6.76; H8 2.66 -0.49 5.67; H9 1.76 -2.06 5.68; C10 0.00 1.91 5.71; H11 -0.01 1.54 6.75; H12 0.91 2.55 5.66; H13 -0.90 2.56 5.65; Sc(l) 0.01 -0.02 1.96; Sc(l) 2.28 -1.33 3.54; Sc(l) -2.27 -1.35 3.53; Sc(l) 0.02 2.64 3.52"}, "doubts": ["Some of these results are doubtful; see the notes after them."], "notes_on_the_results": {"doubts": ["Al(CH3)3* moves an atom of the slab or the layer by 0.96 Å, so it doesn't simply lie on the face as that was cut.", "Al(CH3)3* has a moment in r²SCAN+rVV10 that differs from rev-vdW-DF2's by over 2 μB, so that energy may include the slab's own magnetism.", "Al(CH3)3* had the program's warning on its electronic state: lower energy magnetic state.", "The layer alone has a moment in r²SCAN+rVV10 that differs from rev-vdW-DF2's by over 2 μB, so that energy may include the slab's own magnetism."]}, "run_times": ["a search for a fragment's layers with the learned potential PET-MAD (84 atoms): 1,214 s on 16 vCPUs (AMD EPYC).", "anneals by molecular dynamics, and relaxations with a learned potential, and not DFT (76 atoms): 94 s on one shared H100.", "relaxations with a learned potential, and not DFT, 2 runs (76 to 89 atoms): 1 to 25 s each on one shared H100.", "rev-vdW-DF2 relaxation of a slab in our DFT code, 7 runs (76 to 89 atoms): 65 to 305 s each on 16 vCPUs (AMD EPYC).", "rev-vdW-DF2 single point on a slab in our DFT code, with a search for lower electronic states, 4 runs (76 to 89 atoms): 24 to 715 s each on 16 vCPUs (AMD EPYC, Intel Xeon).", "a search for a fragment's poses with the learned potential PET-MAD (89 atoms): 1,387 s on 16 vCPUs (Intel Xeon).", "r²SCAN+rVV10 single point on a slab in our DFT code, with a search for lower electronic states, 4 runs (76 to 89 atoms): 164 to 2,993 s each on 16 vCPUs (AMD EPYC, Intel Xeon).", "optB88-vdW single point on a slab in our DFT code, with a search for lower electronic states, 2 runs (76 to 89 atoms): 48 to 109 s each on 16 vCPUs (AMD EPYC, Intel Xeon).", "RPBE single point on a slab in our DFT code, with a search for lower electronic states, 2 runs (76 to 89 atoms): 37 to 55 s each on 16 vCPUs (AMD EPYC, Intel Xeon).", "rev-vdW-DF2 force constants of an adsorbate by finite differences in our DFT code, 3 runs (89 atoms): 385 to 1,021 s each on 16 vCPUs (AMD EPYC, Intel Xeon)."]}